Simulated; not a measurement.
{"fragment": "SiHCl", "formula": "SiHCl", "face": "NiSi₂(111)", "about": "Part of a network of reactions for the thermal atomic layer deposition of NiSi2 on itself. The slab was cut from the crystal at rev-vdW-DF2's lattice (a = 5.437 Å), and is 10.9 Å thick, with its lowest 50% of atoms held and Si outermost. In rev-vdW-DF2 it had the lowest surface energy of 18 endings of 9 low-index faces that aren't polar, each in its smallest cell, at chemical potentials midway between those of the film's equilibria with its two neighbouring solids. In rev-vdW-DF2's tests of this slab with Cl, CO and an adatom, a finer k-mesh than the energies' moved an energy of adsorption by up to 0.02 eV (2.5%), a wider cell (where the site was the same) by 0.009 eV (1.1%), and more held layers by 0.01 eV (1.2%), where the percentages are of those energies' mean size.", "method": "Plane-wave PAW DFT. rev-vdW-DF2 made the structures and vibrations, from starts that learned potentials proposed, and r²SCAN+rVV10, optB88-vdW and RPBE are single points on those structures. optB88-vdW is close kin to rev-vdW-DF2, so their agreement shows little, and RPBE has no dispersion, so it binds large fragments too weakly. A star marks what is adsorbed. Each fragment is alone in its cell on a clean face, where a film that grows is crowded and rough. Energies are electronic, with no zero-point energy unless they say so. The slab is Ni36Si72, with its lowest 54 atoms held, in a cell of 1.15 nm² by 27.5 Å, with a dipole correction. Its k-mesh is 2×2 shifted for structures and 3×3 shifted for energies, which are extrapolated from a Gaussian smearing of 0.2 eV. Each energy had a search for lower electronic states. rev-vdW-DF2's also tested for a magnet, and the other methods have spin only where it found one. Free molecules and solids were relaxed in rev-vdW-DF2 too, in cells and meshes of their own, and each method has one cutoff for them and the slab. Atoms count as bonded within 1.22 times the sum of their covalent radii plus 0.1 Å, and hollows of different stacking aren't told apart. Wavenumbers are with the slab held still, so by the reduced mass the stretch of a bond to one of its atoms is too low, by up to about half where that atom is much the lighter.", "search": "The learned potential PET-MAD relaxed 40 starts, which were made by docking it at random sites. It then tried 16 changes to the lowest. Another learned potential relaxed 96 more starts. DFT relaxed 2 of the proposed structures.", "known_errors": ["Against 9 binding energies of H, O and small molecules on Ru, Rh and Ir, derived from measurements, the mean absolute error was 0.33 eV (29% of the mean size) in rev-vdW-DF2, 0.49 (43%) in r²SCAN+rVV10, 0.33 (29%) in optB88-vdW and 0.29 (25%) in RPBE. In rev-vdW-DF2, all of them were too strong. RPBE's error is mostly that of NH₃ and two alkanes, which it binds too weakly or not at all. In rev-vdW-DF2, 7 differences between them of over 0.2 eV (0.61 on average) were 25% off, and 100% had the right sign. So rev-vdW-DF2 missed our pass mark (0.2 eV and 25%, with differences under 50% off and 85% right in sign). Trends between faces are barely tested. No measured case had a halogen, a precursor or a large ligand, or was on Mo or a compound.", "A random 75 early fragments were searched again, about three times as hard and from another seed. In rev-vdW-DF2 that found a state over 0.1 eV lower (3% of a mean formation energy) in 6 of them, by at most 0.8 eV. The larger ones among them had had about 50 to 65 starts on PET-MAD, where later ones have 112."], "first_starts_that_became_something_else_on_PET-MAD": {"SiH* + Cl*": 4}, "formation_energy_eV": {"reaction": "SiH4(g) + HCl(g) → SiHCl* + 2 H2(g)", "rev-vdW-DF2": -1.17, "r²SCAN+rVV10": -1.17, "optB88-vdW": -1.19, "RPBE": -0.69, "range": "0.50 eV, 47% of their mean size (0.02 eV without RPBE)", "signs": "agree"}, "in_rev-vdW-DF2": {"bonded": "Si to 1 Ni and 2 Si", "bonds_to_the_slab_Å": {"Si1–Si(s)": [2.42, 2.42], "Si1–Ni(s)": [2.82]}, "own_bonds_Å": {"Si1–H2": 1.5, "Si1–Cl3": 2.11}, "bader_charge_e": -0.01, "bader_charges_e": {"Si1": 1.34, "H2": -0.62, "Cl3": -0.74}, "work_function_eV": {"clean": 4.74, "with_it": 5.04}, "d_band_centre_of_the_bonded_atoms_when_clean_eV": -2.67, "largest_move_of_a_slab_atom_Å": 0.22, "wavenumbers_cm-1": "48 66 101 245 265 461 535 697 2109", "poses_and_their_eV_above_it_on_the_structures_mesh": [["Si to 1 Ni and 2 Si", 0.0], ["Si to 1 Ni and 2 Si", 0.02]], "structure_Å": "Si1 0.00 0.00 1.70; H2 -1.11 -0.64 2.47; Cl3 1.35 0.78 3.12; Ni(s) -0.90 -0.52 -0.92; Si(s) 1.05 -1.48 0.10; Si(s) -0.76 1.65 0.10"}, "run_times": ["a search for a fragment's poses with the learned potential PET-MAD (111 atoms): 288 s on 16 vCPUs (AMD EPYC).", "relaxations with a learned potential, and not DFT (111 atoms): 15 s on one shared H100.", "rev-vdW-DF2 relaxation of a slab, 3 runs (108 to 111 atoms): 33 to 116 s each on 16 vCPUs (AMD EPYC).", "rev-vdW-DF2 single point on a slab, with a search for lower electronic states, 3 runs (108 to 111 atoms): 26 to 379 s each on 16 vCPUs (AMD EPYC).", "r²SCAN+rVV10 single point on a slab, with a search for lower electronic states, 2 runs (108 to 111 atoms): 128 to 234 s each on 16 vCPUs (AMD EPYC).", "optB88-vdW single point on a slab, with a search for lower electronic states, 2 runs (108 to 111 atoms): 47 to 73 s each on 16 vCPUs (AMD EPYC).", "RPBE single point on a slab, with a search for lower electronic states, 2 runs (108 to 111 atoms): 37 to 45 s each on 16 vCPUs (AMD EPYC).", "rev-vdW-DF2 force constants of an adsorbate by finite differences in the DFT code (111 atoms): 310 s on 16 vCPUs (AMD EPYC)."]}